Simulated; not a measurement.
{"formula": "AgGaO2", "space_group": "R-3m", "property": "point defect", "of": {"defect": "O vacancy"}, "method": {"name": "DD-RSH-CAM supercell at one k-point, with the atoms relaxed from where r²SCAN left them after a search in PBEsol, and corrected for its size, with r²SCAN's changes of energy in a larger supercell of 140 atoms", "program": "VASP 6.6.1, with our DFT code for the band gap and the permittivities, and pydefect 0.10.1 for the correction", "known_error": "Seven anion vacancies' levels were 0.2 eV from measured ones on average; those tests had no larger supercell and no relaxation in the hybrid."}, "notes": ["Charges from +2 to 0 were calculated, in a supercell of 72 atoms whose images lie 9.7 Å apart. There, at one mean-value k-point, away from Γ, VASP relaxed seven defect structures with PBEsol, and then, with r²SCAN, the best at each charge that the defect held. A relaxation stops, often at its first step in the second functional, once it is predicted to gain under 4 meV more in the first or 8 meV in the second, and that gain is counted. One that runs out of steps may have up to 50 meV left. The size correction (after Kumagai and Oba) uses a static permittivity of 8.3 to 11.8 by axis.", "In our tests on nine oxides of Zn, Cd or main-group metals, DD-RSH-CAM's gap was always wider than the measured one, by 0.7 eV on average. So this gap may be too wide, and levels may lie nearer one edge or both than is given.", "The remaining notes are on the crystal's structure and ground state.", "r²SCAN puts Cu's and Ag's filled d levels too high, so such a compound's gap is typically 0.8 to 1.5 eV too narrow, and can close."], "caution": "Some of these results are doubtful; see the notes after them.", "structure": {"cell": {"a": 2.984, "c": 18.626}, "sites": [["Ag", "3a", 0, 0, 0], ["Ga", "3b", 0, 0, 0.5], ["O", "6c", 0, 0, 0.1128]], "relaxed_in": "r²SCAN", "starting_structure": "a calculated one from the Open Quantum Materials Database"}, "values": {"host_band_gap_eV": 2.64, "stable_charges": [2, 1, 0], "further_charges_may_be_stable": true, "transition_levels": [{"charges": "+2/+1", "above_valence_band_eV": 1.43, "below_conduction_band_eV": 1.21}, {"charges": "+1/0", "above_valence_band_eV": 1.97, "below_conduction_band_eV": 0.66}], "capture_of_a_carrier": {"charge_before": 1, "captures": "hole", "zero_phonon_line_eV": 1.43, "relaxation_energy_eV": 0.39, "mean_phonon_energy_meV": 48, "huang_rhys_factor": 8.3, "classical_barrier_to_nonradiative_capture_eV": 0.68, "emission_peak_if_radiative_eV": 1.04, "emission_width_at_300_K_eV": 0.38}}, "ground_state": {"method": "r²SCAN", "program": "our DFT code", "energy_above_hull_meV_per_atom": 0, "magnetic_order": "none"}, "notes_on_the_results": {"notes": ["VASP then relaxed the perfect cell and three of the defect's structures in DD-RSH-CAM, on the same lattice. The perfect cell's atoms moved by up to 0.01 Å, which gained 0.06 eV, and the defect's structures were given the same moves beforehand. The valence-band top is the perfect cell's highest level, moved by r²SCAN's step from its k-point to the true top. The gap of 2.64 eV is DD-RSH-CAM's by our DFT code on r²SCAN's structure, plus the 0.01 eV by which relaxing widened it at the cell's k-point. DD-RSH-CAM's share of exact exchange falls from 100% at short range to 18% at long range, which is the inverse of the crystal's electronic permittivity, and is half way between at 0.3 Å.", "With r²SCAN, VASP also relaxed the states that are stable or nearly so in a larger supercell, of 140 atoms whose images lie 12.9 Å apart, and corrected them likewise. That changed their energies by +0.04 eV at +2, −0.04 eV at +1 and −0.06 eV at 0. DD-RSH-CAM wasn't run in that cell, and its energies at those charges are given the same changes.", "As the Fermi level rises through the gap, the defect's charge goes from +2 to +1, then 0. (+2/+1) lies 1.43 eV above the valence-band top and 1.21 eV below the conduction-band bottom. (+1/0) lies 1.97 eV above the valence-band top and 0.66 eV below the conduction-band bottom. No negative state was found to be stable in the gap.", "Counting from the valence-band top, the study from r²SCAN's energies, in HSE06's gap of 2.0 eV, has (+2/+1) at 0.91 eV; (+1/0) at 1.29 eV. That puts (+2/+1) 1.11 eV and (+1/0) 0.72 eV below HSE06's conduction-band bottom.", "At a charge of +2, its 3 nearest Ga (at first 1.99 Å away) move about 0.25 Å outwards, and its nearest Ag (at first 2.11 Å away) moves by under 0.05 Å on average. At a charge of +1, with one unpaired electron, its 3 nearest Ga (at first 1.99 Å away) move about 0.2 Å outwards, and its nearest Ag (at first 2.11 Å away) moves about 0.15 Å inwards. At a charge of 0, its 3 nearest Ga (at first 1.99 Å away) move about 0.1 Å outwards, and its nearest Ag (at first 2.11 Å away) moves about 0.6 Å inwards.", "The defect's own relaxation in DD-RSH-CAM gained 0.03 eV at +2, 0.04 eV at +1 and 0.07 eV at 0.", "At a charge of +1 the defect can capture a hole from the valence-band top, which frees 1.43 eV. The atoms then move, by 2.2 amu^½ Å in mass-weighted distance, and give 0.39 eV to phonons, so the emission peaks at 1.04 eV. Of that relaxation, 0.17 eV is the correction for the cell's size, mostly for the ions' polarisation beyond it. The motion and its forces are only those within the cell. By the forces that set off that motion, the phonons' mean energy is 48 meV, and so the Huang–Rhys factor is 8.3. That makes the band 0.32 eV wide at half its height in the cold, and 0.38 eV at 300 K. The two states' parabolas cross 0.68 eV up, which is the classical barrier to capture without light. Any error in DD-RSH-CAM's gap passes into these energies. Stiff modes rule the phonons' mean energy, so the Huang–Rhys factor is a lower bound. This hybrid's light wasn't checked against measurement.", "No run was made at a negative charge, since the search stops where PBEsol shows no level of the defect's own for more electrons, so such a state isn't ruled out."]}, "run_times": {"this_property": ["Our DFT code, r²SCAN DFPT permittivity and Born charges with their ground state (4 atoms, 432 k-points, further k-points of its own for the field's response): 16 s on 4 vCPUs (AMD EPYC).", "Our DFT code, RPA@r²SCAN dielectric matrix at one q-point with its ground state (4 atoms, 16 k-points, 430 empty bands, 150 eV screening cutoff): 4 s on 4 vCPUs (AMD EPYC).", "Our DFT code, DD-RSH-CAM single point (4 atoms, 432 k-points): 18 s on 16 vCPUs (AMD EPYC).", "Our DFT code, DD-RSH-CAM's screened stand-in single point with band energies (4 atoms, 432 k-points, bands at 1 k-point): 33 s on 16 vCPUs (AMD EPYC).", "Our DFT code, r²SCAN single point (4 atoms, 256 k-points): 5 s on 4 vCPUs (AMD EPYC).", "Our DFT code, HSE06 single point with band energies (4 atoms, 432 k-points, bands at 1 k-point): 19 s on 16 vCPUs (AMD EPYC).", "Our DFT code, r²SCAN single point with band energies (4 atoms, 400 k-points, bands at 4 k-points): 6 s on 4 vCPUs (AMD EPYC).", "Our DFT code, r²SCAN DFPT Γ-point phonons, permittivity and Born charges with their ground state (4 atoms, 432 k-points, further k-points of its own for the field's response): 28 s on 4 vCPUs (AMD EPYC).", "pydefect, finite-size charge corrections, 12 runs: 2 to 6 s each on 4 vCPUs, summing to 34 s.", "Its runs, timed or not, include those on the perfect crystal, and the semilocal search for the defect's structures."]}}